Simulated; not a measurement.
{"formula": "KCuPdO2", "space_group": "Imma", "property": "spin–orbit splittings at the band edges", "method": {"name": "r²SCAN with spin–orbit coupling", "program": "dft", "known_error": "In our tests on 11 semiconductors with no atom heavier than tellurium, r²SCAN's split-off energies were typically 5% under the measured ones (in Carrier and Wei, arXiv:cond-mat/0403409), while its gaps are usually too narrow, and its spin splittings have had only one test against measurement (Sakano et al., arXiv:1205.3005)."}, "notes": ["The bands, and so the gap, were made self-consistent with spin–orbit coupling, with no atom moved.", "The crystal has an inversion, which with time reversal keeps every level twofold, so no band's spins are split.", "Coordinates of k are in the reciprocal axes of the conventional cell.", "The remaining notes are on the crystal's structure and ground state.", "r²SCAN binds monovalent Cu in oxides too weakly against divalent Cu and the metal, by about 0.1 eV for each Cu atom in our test against measurement. So it makes Cu₂O unstable against CuO and Cu, though the real one is stable.", "r²SCAN puts Cu's and Ag's filled d levels too high, so such a compound's gap is typically 0.8 to 1.5 eV too narrow, and can close."], "values": {"r²SCAN_gap_without_the_coupling_eV": 1.48, "r²SCAN_gap_with_the_coupling_eV": 1.46, "valence_top_at": "Γ", "conduction_bottom_at": "zone-boundary point k = (0.5, 0.5, 0.5)", "valence_spin_splitting_meV": 0, "valence_spin_splitting_coefficient_α_eV_Å": 0, "conduction_spin_splitting_meV": 0, "conduction_spin_splitting_coefficient_α_eV_Å": 0}, "structure": {"cell": {"a": 5.801, "b": 6.427, "c": 9.004}, "sites": [["K", "4e", 0, 0.25, 0.6095], ["Cu", "4a", 0, 0, 0], ["Pd", "4c", 0.25, 0.25, 0.25], ["O", "8h", 0, 0.0385, 0.1975]], "relaxed_in": "r²SCAN", "starting_structure": "a calculated one, made by putting other elements into a structure from the Materials Project or the Crystallography Open Database and relaxing it with the learned potential PET-OMat"}, "ground_state": {"method": "r²SCAN", "program": "dft", "energy_above_hull_meV_per_atom": 35, "magnetic_order": "none"}, "notes_on_the_results": {"notes": ["Without the coupling, neither edge is a threefold level that lies clear of the other bands, so no split-off energy is given."]}, "run_times": {"this_property": ["r²SCAN+SOC single point with band energies (10 atoms, 4×4×4 k-mesh, with a search for the band edges over many further k-points): 11 s on 16 vCPUs (Intel Xeon)."]}}